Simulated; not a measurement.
{"formula": "CsCdPdF6", "space_group": "Imma", "property": "effective masses", "method": {"name": "r²SCAN without spin–orbit coupling or phonons, as the bare bands' conductivity masses, averaged over each edge's carriers at 300 K", "program": "The DFT code and BoltzTraP2 26.3.1", "known_error": "We have no test on magnets, whose masses depend strongly on the functional."}, "notes": ["A carrier's mass is the harmonic mean over directions.", "The distance to the next band is the least at one k-point, among the states within 0.1 eV of the edge.", "The moments are held in their order, which a real crystal may have lost at 300 K. Another order, even of nearly the same energy, can halve or double a heavy mass.", "Values are capped at 50 mₑ. A heavier mass is only rough, and the interpolation's noise can make it far too light.", "The remaining notes are on the crystal's structure and ground state.", "r²SCAN can choose the wrong magnetic order, or give one to a crystal that really has none."], "caution": "Some of these results are doubtful; see the notes after them.", "structure": {"cell": {"a": 7.574, "b": 8.271, "c": 10.358}, "sites": [["Cs", "4e", 0, 0.25, 0.6452], ["Cd", "4c", 0.25, 0.25, 0.25], ["Pd", "4a", 0, 0, 0], ["F", "4e", 0, 0.25, 0.3494], ["F", "4e", 0, 0.25, 0.9642], ["F", "16j", 0.1839, 0.0263, 0.1313]], "relaxed_in": "r²SCAN", "starting_structure": "a calculated one from the Alexandria database"}, "values": {"electron_mass_mₑ": 2.7, "electron_masses_by_direction_mₑ": {"along c": 1.3, "along a": 2.9, "along b": "over 50"}, "electron_density_of_states_mass_mₑ": 4.1, "effective_density_of_conduction_states_at_300_K_per_cm3": 2.1e+20, "distance_to_the_next_conduction_band_of_its_spin_eV": 0.25, "hole_mass_mₑ": 0.6, "hole_masses_by_direction_mₑ": {"along b": 0.21, "along c": 5.8, "along a": 13}, "hole_density_of_states_mass_mₑ": 2.2, "effective_density_of_valence_states_at_300_K_per_cm3": 7.9e+19, "distance_to_the_next_valence_band_of_its_spin_eV": 0.0}, "ground_state": {"method": "r²SCAN", "program": "dft", "energy_above_hull_meV_per_atom": 43, "magnetic_order": "antiferromagnetic"}, "notes_on_the_results": {"notes": ["Electrons: 1.32 mₑ along c, 2.91 along a and 600 along b, with a harmonic mean of 2.72. Their density-of-states mass, with all bands and valleys, is 4.09 mₑ. At the edge's own wavevector, the next band of its spin lies 0.41 eV higher. Among the states within 0.1 eV of the edge, that vertical distance falls to about 0.25 eV.", "The gap of these bands, 0.66 eV, is well under HSE06's, 2.36, so a light band's mass is probably too light.", "The magnetic cell is twice as large as the crystal's primitive cell. That folds the bands, so the next band can be the same one, brought from another wavevector.", "The remaining notes are on the crystal's structure and ground state.", "Without a U, the gap in r²SCAN of a compound with moments on an open d shell can be several times too narrow."]}, "run_times": {"this_property": ["r²SCAN single point with band energies, 7 runs (36 atoms, 72 k-points, spin-polarised): from 49 s (bands at 26 k-points) to 4.8 min (bands at 320 k-points) on 16 vCPUs, summing to 16 min.", "BoltzTraP2, band interpolation and Boltzmann transport (36 atoms, 12 bands, 646 irreducible k-points): 10 s on 4 vCPUs (AMD EPYC).", "Together these used 4.3 vCPU-hours."]}}